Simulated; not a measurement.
{"formula": "ZnAuO2", "space_group": "R-3m", "property": "plasma frequency and Fermi velocity", "method": {"name": "r²SCAN", "program": "The DFT code and BoltzTraP2 26.3.1", "known_error": "In our tests on 28 metals, its plasma frequencies missed the measured ones by 13% in the median and were mostly too high, most of all in the magnets Fe and FeSn, at 1.7 and 2.6 times the measured."}, "notes": ["BoltzTraP2 interpolated the bands from 1118 irreducible k-points. The sums over the Fermi surface are at 300 K, without spin–orbit coupling. The plasma frequency is Drude's, unscreened. All electrons are taken to have one mean free path λ, which isn't calculated. Correlations that make electrons heavier are left out."], "structure": {"cell": {"a": 3.035, "c": 18.253}, "sites": [["Zn", "3a", 0, 0, 0], ["Au", "3b", 0, 0, 0.5], ["O", "6c", 0, 0, 0.3917]], "relaxed_in": "r²SCAN", "starting_structure": "a calculated one from the Alexandria database"}, "values": {"plasma_frequency_eV": 4.86, "rms_fermi_velocity_1e5_m_per_s": 4.09, "resistivity_times_mean_free_path_1e-16_ohm_m2": 9.17, "lowest_plasma_frequency_eV": 4.02, "highest_plasma_frequency_eV": 5.23, "resistivity_times_mean_free_path_along_best_axis_1e-16_ohm_m2": 8.77, "resistivity_times_mean_free_path_along_worst_axis_1e-16_ohm_m2": 10.1}, "ground_state": {"method": "r²SCAN", "program": "dft", "energy_above_hull_meV_per_atom": 95, "magnetic_order": "none"}, "notes_on_the_results": {"notes": ["The plasma frequency is 5.23 eV in the ab plane and 4.02 along c, with a root mean square of 4.86. On their own k-mesh, these sums have 0.66 states per eV and atom at the Fermi level.", "The resistivity times λ is 8.77 × 10⁻¹⁶ Ω m² in the ab plane and 10.1 along c, with a harmonic mean of 9.17.", "The remaining notes are on the crystal's structure and ground state.", "Another structure of this formula, one built by analogy with a form of CdAuO₂, in space group P-1, lies 9 meV per atom below the crystal."]}, "run_times": {"this_property": ["r²SCAN single point with band energies, 4 runs (4 atoms, 1,323 k-points): from 13 s (bands at 169 k-points) to 25 s (bands at 320 k-points) on 4 vCPUs (Intel Xeon), summing to 77 s.", "r²SCAN single point with band energies (4 atoms, 1,323 k-points, bands at 1,118 k-points): 5 s on 16 vCPUs (AMD EPYC).", "BoltzTraP2, band interpolation and Boltzmann transport, 3 runs (4 atoms, 2 bands): from 6 s (169 irreducible k-points) to 9 s (1,118 irreducible k-points) on 4 vCPUs (AMD EPYC), summing to 22 s.", "Together these used 7.9 vCPU-minutes."]}}